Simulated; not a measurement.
{"formula": "Y3Se2S", "space_group": "Immm", "property": "orbital make-up of the electronic states", "method": {"name": "r²SCAN, with Löwdin's projections of the states", "program": "our DFT code", "known_error": "In our tests on 61 crystals, our DFT code and VASP agreed within 0.05 eV on a centre and 1 point on a share nine times in ten, but another choice of orbitals often changes a share by 10 to 60% of itself, and typically moves a centre by 0.1 eV, or by 0.3 for an early metal's d and 0.7 for a metal's p."}, "notes": ["Our DFT code projects the states on free atoms' orbitals, made orthogonal by Löwdin's method, and our own script averages over energy, so counts and shares are approximate.", "A shell's centre is the mean energy of the middle 80% of its filled states, over all its element's atoms, and its marks are the means around their 10% and 90% points. Its count includes its share of the bonds, so a formally empty shell has one too.", "Energies are from the Fermi level, and states are counted down to −17 eV. A shell may have gaps between its marks, so its centre is a mean and needn't be a level. Weight in a distant band can pull a mark far out, and the centre too.", "Densities of states are of both spins, and are converged to about 5%, except beside narrow peaks and in dips. Those at the Fermi level are averaged over about 0.1 eV, so beside a steep edge they take in its tail.", "The rest of the states lies in shells that aren't named, such as most elements' outer s, or in no orbital, as between the atoms. Most metals' empty p shells aren't projected on, so their neighbours' counts and shares take in part of that weight.", "The d shell of Y is wide enough to take in part of the neighbours' states, so its weight in the filled states and at the Fermi level can be too high.", "These states are calculated without spin–orbit coupling, which would split Se 4p."], "structure": {"cell": {"a": 4.011, "b": 5.667, "c": 12.133}, "sites": [["Y", "2a", 0, 0, 0], ["Y", "4i", 0, 0, 0.3486], ["Se", "4j", 0.5, 0, 0.1715], ["S", "2d", 0.5, 0, 0.5]], "relaxed_in": "r²SCAN", "starting_structure": "a calculated one from the Alexandria database"}, "values": {"filled_shells": {"Y 4d": {"electrons_per_atom": 2.2, "centre_eV": null, "lower_mark_eV": null, "upper_mark_eV": -0.3}, "Se 4p": {"electrons_per_atom": 4.6, "centre_eV": -5.18, "lower_mark_eV": -6.4, "upper_mark_eV": -4.2}, "S 3p": {"electrons_per_atom": 4.6, "centre_eV": -5.69, "lower_mark_eV": -6.6, "upper_mark_eV": -4.8}}, "states_at_the_fermi_level_per_eV_per_atom": 0.45, "mean_states_per_eV_per_atom_in_ranges_from_the_fermi_level": {"−1.5 to 0 eV": 0.3, "−0.3 to 0 eV": 0.41, "0 to 0.3 eV": 0.49, "0 to 1.5 eV": 0.63}, "shares_at_the_fermi_level_percent": {"Y 4d": 83, "Se 4p": 6, "S 3p": 2, "the rest": 9}, "states_at_the_fermi_level_per_eV_per_atom_of_its_element": {"Y 4d": 0.75, "Se 4p": 0.075, "S 3p": 0.059}}, "ground_state": {"method": "r²SCAN", "program": "our DFT code", "energy_above_hull_meV_per_atom": 14, "magnetic_order": "none"}, "notes_on_the_results": {"notes": ["Part of Y 4d lies far down, among the s bands, which pull its lower mark down to −11.1 eV, and can pull its centre too, which comes out at −3.86 eV, so neither is given as a value.", "Within 1.5 eV of the Fermi level the density of states, per eV and atom and averaged over about 0.1 eV, is highest (0.88) at the upper end of that range. Within 1.5 eV of the Fermi level it is lowest (0.14) at the lower end of that range."]}, "run_times": {"this_property": ["Our DFT code, r²SCAN single point with density of states (6 atoms, 9×9×9 k-mesh, 17×17×17 k-mesh for the density of states): 29 s on 16 vCPUs (AMD EPYC)."]}}